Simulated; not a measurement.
{"formula": "Sr3ZnAs3", "space_group": "Cmce", "property": "Bader charges", "method": {"name": "r²SCAN+rVV10, with Bader's analysis of the density", "program": "our DFT code", "known_error": "In our tests on over 100 crystals, our DFT code's and VASP's mean charges of an element differed by 0.01 e in the median, and by about 0.3 e at most, in perchlorates, where our DFT code's match a calculation with all the electrons."}, "notes": ["Sites are numbered by element in the order of the structure's list, and are given only where an element's atoms differ by 0.05 e or more.", "A Bader charge is not an oxidation state: in a salt it's usually smaller, and in an alloy it also counts how the atoms share the space.", "Our own script averages the atoms' charges, and gives any maximum of the density on a bond between two like atoms of a non-metal or metalloid to those atoms.", "Electrons between the atoms, as in an electride, count as an atom's unless the density has a maximum there."], "structure": {"cell": {"a": 19.09, "b": 6.457, "c": 12.738}, "sites": [["Sr", "8f", 0, 0.1939, 0.1459], ["Sr", "16g", 0.1736, 0.2029, 0.8693], ["Zn", "8d", 0.4157, 0, 0], ["As", "8f", 0, 0.2144, 0.393], ["As", "16g", 0.1608, 0.2106, 0.6194]], "relaxed_in": "r²SCAN+rVV10", "starting_structure": "a calculated one from the Alexandria database"}, "values": {"mean_charges_e": {"Sr": 1.42, "Zn": 0.31, "As": -1.52}, "charges_of_unlike_sites_e": {"As1": -1.42, "As2": -1.57}, "mean_basin_volumes_Å3": {"Sr": 20.4, "Zn": 14.5, "As": 40.2}}, "ground_state": {"method": "r²SCAN+rVV10", "program": "our DFT code", "energy_above_hull_meV_per_atom": 64, "magnetic_order": "none"}, "notes_on_the_results": {"notes": ["The remaining notes are on the crystal's structure and ground state.", "The ground state's Fermi level lies about 0.5 eV below a gap of about 1.0 eV, with 4 holes between them for every 28 atoms."]}, "run_times": {"this_property": ["Our DFT code, r²SCAN+rVV10 single point with Bader charges (28 atoms, 120 k-points): 52 s on 16 vCPUs (Intel Xeon)."]}}